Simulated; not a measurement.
{"formula": "CeAg2Cl8", "space_group": "C2/c", "property": "orbital make-up of the electronic states", "method": {"name": "r²SCAN+rVV10, with Löwdin's projections of the states", "program": "our DFT code", "known_error": "In our tests on 61 crystals, our DFT code and VASP agreed within 0.05 eV on a centre and 1 point on a share nine times in ten, but another choice of orbitals often changes a share by 10 to 60% of itself, and typically moves a centre by 0.1 eV, or by 0.3 for an early metal's d and 0.7 for a metal's p."}, "notes": ["Our DFT code projects the states on free atoms' orbitals, made orthogonal by Löwdin's method, and our own script averages over energy, so counts and shares are approximate.", "A shell's centre is the mean energy of the middle 80% of its filled states, over all its element's atoms, and its marks are the means around their 10% and 90% points. Its count includes its share of the bonds, so a formally empty shell has one too.", "Energies are from the valence-band top, and states are counted down to −12 eV, or −17 for Ce 5d and Cl 3p. A shell may have gaps between its marks, so its centre is a mean and needn't be a level. Weight in a distant band can pull a mark far out, and the centre too.", "The shares of the highest filled and the lowest empty state are means over any states that are degenerate with them. Those within 0.3 eV can differ, since a flatter band nearby can outweigh that state.", "The rest of the states lies in shells that aren't named, such as most elements' outer s, or in no orbital, as between the atoms. Most metals' empty p shells aren't projected on, so their neighbours' counts and shares take in part of that weight.", "The d shell of Ce is wide enough to take in part of the neighbours' states, so its weight in the filled states can be too high.", "These states are calculated without spin–orbit coupling, which would split Ce 4f."], "caution": "The crystal's structure or ground state is in some doubt; see the notes after the results.", "values": {"filled_shells": {"Ag 4d": {"electrons_per_atom": 9.9, "centre_eV": -2.34, "lower_mark_eV": -3.8, "upper_mark_eV": -0.9}, "Ce 5d": {"electrons_per_atom": 2.0, "centre_eV": null, "lower_mark_eV": null, "upper_mark_eV": -1.9}, "Ce 4f": {"electrons_per_atom": 1.0, "centre_eV": -1.8, "lower_mark_eV": -3.0, "upper_mark_eV": -0.6}, "Cl 3p": {"electrons_per_atom": 5.3, "centre_eV": -2.78, "lower_mark_eV": -4.8, "upper_mark_eV": -1.2}}, "shares_within_0.3_eV_of_the_valence_band_top_percent": {"Cl 3p": 50, "Ag 4d": 43, "Ce 4f": 4, "the rest": 2}, "shares_within_0.3_eV_of_the_conduction_band_bottom_percent": {"Ce 4f": 96, "Cl 3p": 4}, "shares_of_the_highest_filled_state_percent": {"Cl 3p": 55, "Ag 4d": 41, "Ce 4f": 3, "the rest": 1}, "shares_of_the_lowest_empty_state_percent": {"Ce 4f": 99}}, "structure": {"cell": {"a": 13.655, "b": 10.029, "c": 10.132, "beta": 121.36}, "sites": [["Ag", "8f", 0.1277, 0.0062, 0.0493], ["Ce", "4e", 0, 0.7272, 0.25], ["Cl", "8f", 0.0576, 0.2472, 0.0458], ["Cl", "8f", 0.1442, 0.4529, 0.7831], ["Cl", "8f", 0.1503, 0.0755, 0.8089], ["Cl", "8f", 0.172, 0.2525, 0.4909]], "relaxed_in": "r²SCAN+rVV10", "starting_structure": "a calculated one from the Alexandria database"}, "ground_state": {"method": "r²SCAN+rVV10", "program": "our DFT code", "energy_above_hull_meV_per_atom": 78, "magnetic_order": "none"}, "notes_on_the_results": {"notes": ["Part of Ce 5d lies far down, among the s bands, which pull its lower mark down to −15.0 eV, and can pull its centre too, which comes out at −4.93 eV, so neither is given as a value.", "The remaining notes are on the crystal's structure and ground state.", "The crystal's relaxation moved far from the starting structure.", "At its size, the gap in r²SCAN+rVV10 is typically 20 to 40% too narrow, by our tests, and can be under half the real one."]}, "run_times": {"this_property": ["Our DFT code, r²SCAN+rVV10 single point with density of states (22 atoms, 4×4×4 k-mesh, 8×8×8 k-mesh for the density of states): 2.7 min on 16 vCPUs (Intel Xeon)."]}}